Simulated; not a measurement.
{"series": "The residual resistivity of Al3Ti (D022) with defects, about 12 for each 100 of all the crystal's sites", "what_changes": "the defect", "about": "These values are gathered from the members' own records, and the series may have further members that aren't given here. A pair of members is compared in the methods that have both. The methods disagree on it if two put it in opposite orders, each by more than any stated margin, and it's otherwise too close to tell if one is within that margin. Signs are counted likewise. A percentage is null where the mean size is within the margin. Agreement between methods doesn't show that they're right.", "quantities": [{"quantity": "the residual resistivity, in µΩ·cm", "methods_and_checks": [{"for": ["Al on sites of Ti", "Ti on sites of Al", "vacancies on sites of Al", "vacancies on sites of Ti"], "about": "The Kubo–Greenwood formula on plane-wave DFT in VASP, with our own extrapolation from an added scattering rate η to none, in three random supercells of about 200 sites, with their atoms at rest after relaxations by a learned potential and then PBEsol. The cells' scatter leaves a value unsure by several per cent or more, in all the methods alike, so close members' order is unsure. We didn't calculate whether a crystal would hold so much disorder. We compared about 680 of our results with about 3 defects for each 100 sites, in PBEsol, with the dilute limit by another method and program, which they needn't match exactly. In hosts with ample carriers, about 530 defects with no spin gave a median of 0.99 times that limit, with four fifths between 0.78 and 1.22 times, and all between 0.3 and 2.5. Another 70 weak scatterers, whose limit is under 5 µΩ·cm, gave 0.8 to 2.3 times, and 34 that were run with spin 0.2 to 1.9. In semimetals and other hosts with few carriers, 46 gave 0.1 to 3.3 times. That leaves out the cases that we call unresolved and ten whose guests lay in another place, and no larger amount was compared. The functionals share these errors, so their spread is no bound on them. This method narrowly passed its lab check on crystals. r²SCAN (or PBEsol, for three with moments) was off by a factor of 1.32 on average, where our limit for passing is 1.35, against the measured residual resistivities of 21 crystals with 2 to 26% of vacancies or solutes. It gave 0.6 to 1.3 times the measured value, but 3.5 times for one nitride whose perfect crystal is unstable. It put in the right order all ten pairs that differ only in amount, and whose measured values differ by over 20%. None had interstitials or exchanged atoms, and none was of NiAl, TiN, Ru, Mo, Rh or Ir."}, {"for": ["O between the sites"], "about": "The Kubo–Greenwood formula on plane-wave DFT in VASP, with our own extrapolation from an added scattering rate η to none, in three random supercells of about 200 sites, with their atoms at rest after relaxations by a learned potential and then PBEsol. That potential alone chose the place between the sites. The cells' scatter leaves a value unsure by several per cent or more, in all the methods alike, so close members' order is unsure. We didn't calculate whether a crystal would hold so much disorder. We compared about 680 of our results with about 3 defects for each 100 sites, in PBEsol, with the dilute limit by another method and program, which they needn't match exactly. In hosts with ample carriers, about 530 defects with no spin gave a median of 0.99 times that limit, with four fifths between 0.78 and 1.22 times, and all between 0.3 and 2.5. Another 70 weak scatterers, whose limit is under 5 µΩ·cm, gave 0.8 to 2.3 times, and 34 that were run with spin 0.2 to 1.9. In semimetals and other hosts with few carriers, 46 gave 0.1 to 3.3 times. That leaves out the cases that we call unresolved and ten whose guests lay in another place, and no larger amount was compared. The functionals share these errors, so their spread is no bound on them. This method narrowly passed its lab check on crystals. r²SCAN (or PBEsol, for three with moments) was off by a factor of 1.32 on average, where our limit for passing is 1.35, against the measured residual resistivities of 21 crystals with 2 to 26% of vacancies or solutes. It gave 0.6 to 1.3 times the measured value, but 3.5 times for one nitride whose perfect crystal is unstable. It put in the right order all ten pairs that differ only in amount, and whose measured values differ by over 20%. None had interstitials or exchanged atoms, and none was of NiAl, TiN, Ru, Mo, Rh or Ir."}], "members": [{"member": "Al on sites of Ti", "note": "A cell changed its shape by 5%, which a film's surroundings might not allow.", "r²SCAN": 80.1, "PBEsol": 81.1, "LDA": 82.4}, {"member": "O between the sites", "r²SCAN": 184.0, "PBEsol": 180.0, "LDA": 180.0}, {"member": "Ti on sites of Al", "note": "Its moments began parallel, and its electrons' spins never flip. Unaligned moments or spin–orbit coupling could raise the value. r²SCAN tends to overestimate metals' moments. It rests on only 2 of the three cells.", "PBEsol": 176.0, "r²SCAN": 196.0, "LDA": 176.0}, {"member": "vacancies on sites of Al", "note": "In the relaxation up to 22% of a cell's atoms on sites moved by over 0.6 Å, so the lattice has partly rebuilt itself, and the name says only how it began. A cell changed its shape by 8%, which a film's surroundings might not allow. A relaxation stopped early, with forces of up to 0.35 eV/Å and pressures of up to 0.2 GPa.", "r²SCAN": 149.0, "PBEsol": 147.0, "LDA": 148.0}, {"member": "vacancies on sites of Ti", "note": "In the relaxation up to 15 of a cell's atoms on sites moved by over 0.6 Å, so many of its defects may have changed their form, and the name says only how they began. A cell changed its shape by 6%, which a film's surroundings might not allow.", "r²SCAN": 122.0, "PBEsol": 120.0, "LDA": 121.0}], "agreement": {"margin": 2.0, "all methods": {"on_each_member's_sign": {"agree": 5, "disagree": 0}, "on_each_pair's_order": {"agree": 9, "disagree": 1}}, "PBEsol against r²SCAN": {"on_each_member's_sign": {"agree": 5, "disagree": 0}, "on_each_pair's_order": {"agree": 9, "disagree": 1}, "mean_difference": -5.4, "mean_absolute_difference_as_percent_of_the_mean_size": 4.0, "mean_absolute_difference_in_changes_between_members_as_percent_of_their_mean_size": 15.0}, "LDA against r²SCAN": {"on_each_member's_sign": {"agree": 5, "disagree": 0}, "on_each_pair's_order": {"agree": 9, "disagree": 1}, "mean_difference": -4.74, "mean_absolute_difference_as_percent_of_the_mean_size": 3.9, "mean_absolute_difference_in_changes_between_members_as_percent_of_their_mean_size": 16.2}}}]}